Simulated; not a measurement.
{"material": "amorphous Zn₄₇Sn₃₇W₁₆ oxide", "family": "amorphous oxide semiconductors", "design": {"base": "Zn", "second": "Sn", "second_percent": 37, "third": "W", "third_percent": 16, "fourth": null, "fourth_percent": 0}, "nominal_atomic_percent": {"O": 62.83, "Sn": 13.75, "W": 5.95, "Zn": 17.47}, "method": "One cell of this glass, which learned potentials quenched from the melt and DFT then relaxed. One cell's values scatter about the glass's. Springs kept the hot anions from pairing. So fast a quench leaves more disorder than a real glass has, and the composition may really crystallise or unmix. VASP then calculated the cells in r²SCAN+rVV10 at one k-point, without spin. A cell counts as relaxed if no force is over 0.15 eV/Å. A learned potential proposes how the ions follow a strain or a field, and directions in which it slides are pinned. That can leave one cell's modulus a fifth too high. The moduli are Voigt's averages, an upper bound. Neighbours are counted within 1.32 times the cation's usual distance to its three nearest anions, and their means are over the cations. The mean bond length averages each kind of bond's median. The formation energy is from the elements' crystals and molecules, whose runs had their own cutoff and k-meshes, with no correction. The electrons' responses are plain r²SCAN's. The spectrum is of independent electrons on a finer mesh, with the empty bands raised by HSE06's shift. Tauc's line is fitted where α is 30,000 to 200,000 per cm, and no gap is given where it ends well below the cells' lowest transitions. The index is at 633 nm, from ε∞ in a finite field, with that spectrum's dispersion.", "check_against_measurements": {"summary": "Against measurements on dense films and bulk glasses of oxides and oxynitrides, this method's mean error, and its root-mean-square error in a change, were: density 1% low and 5% (45 cases); Young's modulus 18% low and 21% (29 cases); index 1% high and 3% (34 cases); dielectric constant κ 3% low and 37% (76 cases); Tauc gap 13% low and 23% (31 cases, and 1 with no value). Over amorphous materials of all sorts, they were 1% high and 2% for 50 bond lengths, and 1% high and 13% for 53 coordination numbers. No formation energy or thermal conductivity was compared.", "properties": {"density": {"bar": "met", "least_change_taken_as_resolved": "12%"}, "Young's modulus": {"bar": "missed, with an error in a change of 21% (23% among films), against a bar of 11% and 64% for predicting no change", "least_change_taken_as_resolved": "26%"}, "refractive index": {"bar": "missed, with an error in a change of 4.1% among films, against a bar of 3.5% and 19% for predicting no change", "least_change_taken_as_resolved": "7%"}, "dielectric constant κ": {"bar": "missed, with an error in a change of 37% (45% among films), against a bar of 15% and 90% for predicting no change", "least_change_taken_as_resolved": "57%"}, "mean bond length": {"bar": "missed, with an error in a change of 2.7% among films, against a bar of 2% and 22% for predicting no change", "least_change_taken_as_resolved": "4%"}, "mean coordination number": {"bar": "missed, with an error in a change of 13% (15% among films), against a bar of 10% and 69% for predicting no change", "least_change_taken_as_resolved": "17%"}}}, "atoms_in_the_cell": {"O": 64, "Sn": 14, "W": 6, "Zn": 18}, "density_g_per_cm3": 6.088, "youngs_modulus_gpa": 88.547, "mean_coordination": 4.921, "mean_bond_length_angstrom": 1.997, "formation_energy_ev_per_atom": -1.801, "bulk_modulus_gpa": 78.923, "shear_modulus_gpa": 33.719, "failures": [], "structure_from_the_learned_potential": {"cubic_cell_side_angstrom": 11.091, "positions_angstrom": {"O": [[6.236, 1.856, 4.799], [7.61, 1.718, 2.224], [6.995, 4.29, 3.073], [5.385, 6.454, 7.846], [9.439, 4.763, 1.376], [7.373, 6.576, 0.571], [0.679, 11.003, 5.864], [0.622, 9.963, 3.054], [4.757, 0.927, 2.452], [7.417, 6.752, 4.064], [0.598, 8.048, 5.093], [3.07, 6.399, 11.062], [9.482, 5.457, 5.933], [9.915, 10.957, 1.341], [0.314, 6.061, 0.233], [2.296, 7.602, 2.529], [4.08, 3.256, 3.522], [4.861, 2.955, 0.898], [0.271, 3.217, 10.826], [2.825, 8.653, 9.611], [1.05, 6.749, 8.903], [0.968, 8.735, 0.342], [5.26, 8.588, 0.002], [8.872, 5.981, 9.163], [2.763, 10.526, 7.666], [1.986, 1.082, 3.211], [7.392, 4.424, 7.223], [9.186, 9.137, 3.313], [9.319, 8.218, 0.246], [8.856, 9.844, 5.937], [4.761, 0.34, 10.4], [0.708, 5.157, 3.529], [7.947, 7.678, 6.773], [9.537, 0.618, 4.055], [0.691, 3.041, 5.62], [7.238, 1.811, 9.843], [7.581, 8.593, 9.187], [4.085, 9.534, 2.296], [1.987, 1.277, 0.568], [9.244, 10.942, 8.791], [3.163, 2.722, 9.785], [4.824, 6.005, 1.927], [5.286, 8.353, 5.462], [5.559, 5.016, 5.491], [3.027, 8.03, 6.707], [2.979, 2.423, 6.202], [8.765, 3.347, 4.62], [4.118, 10.899, 5.394], [1.222, 3.423, 8.378], [5.462, 4.277, 9.796], [1.082, 5.478, 6.464], [6.877, 10.166, 3.975], [7.723, 1.267, 7.01], [0.801, 0.814, 9.153], [9.576, 2.843, 8.419], [10.839, 7.288, 2.64], [5.239, 2.407, 7.89], [10.931, 8.895, 7.755], [3.504, 4.852, 7.112], [10.768, 2.858, 2.557], [2.95, 6.232, 4.575], [5.316, 9.745, 7.869], [7.119, 10.153, 1.145], [2.378, 4.098, 1.598]], "Sn": [[7.257, 8.516, 0.048], [9.348, 6.16, 11.069], [8.266, 10.934, 2.598], [3.151, 2.249, 2.0], [10.508, 9.973, 4.747], [4.356, 6.57, 6.018], [10.544, 9.036, 1.615], [5.452, 4.409, 7.764], [7.378, 8.514, 5.016], [7.608, 4.964, 5.186], [8.979, 9.102, 7.834], [5.922, 2.588, 2.951], [0.384, 4.389, 1.47], [5.179, 2.236, 9.979]], "W": [[1.863, 3.89, 6.814], [1.171, 6.939, 3.711], [1.495, 2.135, 10.094], [8.461, 1.48, 8.572], [1.772, 7.43, 10.364], [3.971, 9.658, 6.736]], "Zn": [[0.037, 1.013, 2.448], [0.789, 10.585, 7.769], [7.206, 6.754, 8.339], [8.159, 1.582, 5.14], [9.31, 4.72, 7.732], [5.038, 10.515, 3.748], [4.116, 7.743, 1.459], [5.198, 10.676, 1.02], [6.732, 6.042, 2.325], [4.462, 4.932, 0.27], [8.815, 3.275, 2.56], [1.7, 1.378, 5.121], [4.466, 9.66, 9.667], [10.519, 4.22, 4.83], [2.434, 10.245, 2.709], [3.659, 5.082, 3.182], [0.938, 7.378, 7.043], [4.81, 1.875, 6.035]]}}, "structure_relaxed_by_dft": {"cubic_cell_side_angstrom": 11.064, "positions_angstrom": {"O": [[6.222, 1.845, 4.772], [7.598, 1.712, 2.201], [6.98, 4.284, 3.058], [5.35, 6.448, 7.835], [9.413, 4.759, 1.381], [7.342, 6.538, 0.545], [0.676, 10.968, 5.873], [0.627, 9.929, 3.05], [4.75, 0.921, 2.429], [7.392, 6.745, 4.048], [0.584, 8.049, 5.095], [3.069, 6.386, 11.056], [9.457, 5.464, 5.88], [9.901, 10.915, 1.329], [0.318, 6.063, 0.235], [2.272, 7.6, 2.531], [4.069, 3.238, 3.523], [4.872, 2.956, 0.905], [0.237, 3.221, 10.811], [2.825, 8.623, 9.572], [1.072, 6.679, 8.866], [0.962, 8.709, 0.323], [5.242, 8.573, 0.002], [8.864, 5.978, 9.126], [2.766, 10.506, 7.657], [1.992, 1.075, 3.211], [7.37, 4.43, 7.198], [9.159, 9.1, 3.318], [9.29, 8.189, 0.257], [8.841, 9.828, 5.939], [4.745, 0.348, 10.375], [0.715, 5.126, 3.512], [7.928, 7.656, 6.754], [9.526, 0.612, 4.042], [0.661, 3.015, 5.622], [7.228, 1.811, 9.836], [7.553, 8.582, 9.165], [4.084, 9.497, 2.314], [1.963, 1.285, 0.579], [9.24, 10.92, 8.768], [3.164, 2.732, 9.8], [4.814, 5.993, 1.934], [5.272, 8.345, 5.458], [5.535, 5.018, 5.464], [3.006, 8.016, 6.686], [2.967, 2.433, 6.194], [8.731, 3.321, 4.613], [4.104, 10.898, 5.38], [1.216, 3.414, 8.382], [5.465, 4.28, 9.773], [1.068, 5.47, 6.413], [6.868, 10.148, 3.966], [7.678, 1.258, 7.0], [0.794, 0.811, 9.152], [9.563, 2.847, 8.377], [10.795, 7.252, 2.656], [5.215, 2.4, 7.873], [10.912, 8.85, 7.785], [3.482, 4.847, 7.105], [10.752, 2.846, 2.551], [2.934, 6.215, 4.564], [5.329, 9.739, 7.846], [7.106, 10.119, 1.148], [2.382, 4.094, 1.587]], "Sn": [[7.236, 8.486, 0.049], [9.326, 6.14, 11.035], [8.258, 10.908, 2.586], [3.142, 2.245, 1.994], [10.491, 9.946, 4.742], [4.333, 6.56, 6.01], [10.533, 8.995, 1.616], [5.432, 4.401, 7.743], [7.376, 8.5, 4.998], [7.584, 4.949, 5.157], [8.964, 9.072, 7.828], [5.91, 2.584, 2.928], [0.387, 4.393, 1.474], [5.174, 2.241, 9.962]], "W": [[1.844, 3.88, 6.795], [1.168, 6.916, 3.725], [1.477, 2.158, 10.065], [8.446, 1.483, 8.552], [1.768, 7.396, 10.327], [3.975, 9.64, 6.714]], "Zn": [[0.069, 1.004, 2.399], [0.792, 10.548, 7.776], [7.176, 6.735, 8.319], [8.142, 1.55, 5.13], [9.298, 4.729, 7.685], [5.036, 10.515, 3.743], [4.094, 7.722, 1.459], [5.184, 10.632, 1.016], [6.722, 6.038, 2.314], [4.47, 4.936, 0.269], [8.799, 3.258, 2.545], [1.686, 1.362, 5.116], [4.448, 9.65, 9.633], [10.488, 4.192, 4.781], [2.438, 10.218, 2.721], [3.645, 5.061, 3.172], [0.95, 7.367, 7.029], [4.797, 1.863, 6.015]]}}, "run_times": ["melt and quench on the learned potential PET-MAD-S 1.6 (with VASP's single points, to correct its pressure), 6 runs (100 to 102 atoms): 2,713 to 5,957 s each on 16 vCPUs (AMD EPYC, Intel Xeon).", "r²SCAN+rVV10 relaxation in VASP, 6 runs (100 to 102 atoms): 2,412 to 5,924 s each on 16 vCPUs (AMD EPYC, Intel Xeon).", "r²SCAN response to a field in VASP, 4 runs (100 to 102 atoms): 1,800 to 4,281 s each on 16 vCPUs (AMD EPYC, Intel Xeon).", "r²SCAN+rVV10 force constants in VASP, 4 runs (100 to 102 atoms): 1,633 to 2,125 s each on 16 vCPUs (AMD EPYC, Intel Xeon).", "r²SCAN+rVV10 elastic constants in VASP, 6 runs (100 to 102 atoms): 2,973 to 4,057 s each on 16 vCPUs (AMD EPYC, Intel Xeon).", "HSE06 levels in VASP, 4 runs (100 to 102 atoms): 238 to 381 s each on 16 vCPUs (AMD EPYC, Intel Xeon).", "r²SCAN optical spectrum in VASP, 4 runs (100 to 102 atoms): 1,722 to 2,412 s each on 16 vCPUs (AMD EPYC, Intel Xeon)."]}